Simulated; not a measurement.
{"formula": "NiPt3Te8", "space_group": "C2/m", "property": "magnetic ground state among collinear orders", "method": {"name": "r²SCAN+rVV10", "program": "dft", "known_error": "On metals of V to Ni other than oxides and halides in our tests, it told rightly whether a magnet has a net moment or is an antiferromagnet in 82 of 96, made strong magnets' net moments 14% too large on average, and gave moments to 13 of 22 that have no magnetic order. Its competing phases and elements may have used any of our builds. Put on one zero, their energies agreed within 0.13 meV per atom in nine of ten, but about one magnetic run in fifty ended in another state."}, "notes": ["The moments are spins alone, and a site's is that within a sphere whose radius is about 0.4 of its atom's shortest bond.", "A label such as Pt2 counts that element's sites, in the structure's order.", "The values with spin–orbit coupling rest on a further run, with no atom moved and the spins started along c. All the others leave it out.", "The polarisation is averaged over about 0.1 eV.", "Moments that are too large can reverse the polarisation's sign, as they do in iron.", "In our tests, without rVV10, r²SCAN made most magnetic metals' net moments too large, a few by over half. A weak moment can be several times too large, and even a large one may not be real."], "caution": "Some of these results are doubtful; see the notes after them.", "values": {"magnetic_order": "ferromagnetic", "kind_of_order_is_decided_in_this_method": true, "net_moment_μB_per_formula_unit": 0.74, "magnetisation_T": 0.029, "site_moments_μB": {"Ni": 0.51, "Pt2": 0.03}, "spin_polarisation_at_fermi_level_percent": 29, "with_spin_orbit": {"sizes_of_spin_moments_μB": {"Ni": 0.52}, "net_spin_moment_μB_per_formula_unit": 0.78}, "without_it_on_the_same_k_points": {"sizes_of_spin_moments_μB": {"Ni": 0.48}, "net_spin_moment_μB_per_formula_unit": 0.74}, "list_of_orders": [{"order": "parallel spins", "energy_meV_per_magnetic_atom": 0}, {"order": "spins opposed in all of the Ni–Ni pairs at 8.00 Å (0.2 μB on Ni)", "energy_meV_per_magnetic_atom": 7.4}, {"order": "no moments", "energy_meV_per_magnetic_atom": 7.5}]}, "structure": {"cell": {"a": 10.568, "b": 7.995, "c": 8.696, "beta": 127.2}, "sites": [["Ni", "2a", 0, 0, 0], ["Pt", "2b", 0, 0.5, 0], ["Pt", "4f", 0.25, 0.25, 0.5], ["Te", "4i", 0.0331, 0, 0.3267], ["Te", "4i", 0.4615, 0, 0.6655], ["Te", "8j", 0.2075, 0.2434, 0.1621]], "relaxed_in": "r²SCAN+rVV10", "starting_structure": "a calculated one from the Alexandria database"}, "ground_state": {"method": "r²SCAN+rVV10", "program": "dft", "energy_above_hull_meV_per_atom": 5}, "notes_on_the_results": {"notes": ["By their coarse meshes of k-points, the list's energies can be several meV off.", "DFT often gives a metal weak moments that the real one lacks, so this one's may not be real.", "This is the lowest state found from six collinear starts. The list's distances and energies, per Ni, are from rougher runs with fewer k-points, on the structure relaxed from parallel spins."]}}